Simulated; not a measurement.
{"formula": "Tb2OSeF2", "space_group": "P6_3/m", "property": "Bader charges", "method": {"name": "r²SCAN, with Bader's analysis of the density", "program": "our DFT code", "known_error": "In our tests on ten compounds of lanthanides with 4f in the core, our DFT code's charge on the lanthanide was 0.03 to 0.08 e higher than VASP's, and no other element's differed by more."}, "notes": ["Sites are numbered by element in the order of the structure's list, and are given only where an element's atoms differ by 0.05 e or more.", "A Bader charge is not an oxidation state: in a salt it's usually smaller, and in an alloy it also counts how the atoms share the space.", "Our own script averages the atoms' charges, and gives any maximum of the density on a bond between two like atoms of a non-metal or metalloid to those atoms.", "The remaining notes are on the crystal's structure and ground state.", "Tb is calculated as trivalent, with its 4f electrons held in the core, so their moment and levels are left out. Its PAW file is pslibrary's, regenerated with an added f projector that was set by agreement with VASP.", "Tb's filled 4f level can really lie above the anions' bands, and narrow the gap greatly.", "The gap in r²SCAN is usually too narrow, unless a real 4f level lies inside it."], "structure": {"cell": {"a": 13.37, "c": 3.74}, "sites": [["Tb", "6h", 0.0553, 0.2887, 0.25], ["Tb", "6h", 0.1171, 0.603, 0.25], ["O", "6h", 0.4267, 0.0144, 0.25], ["Se", "6h", 0.487, 0.2811, 0.25], ["F", "6h", 0.0664, 0.7521, 0.25], ["F", "6h", 0.2076, 0.1062, 0.25]], "relaxed_in": "r²SCAN", "starting_structure": "a calculated one from the Materials Project"}, "values": {"mean_charges_e": {"Tb": 2.18, "O": -1.39, "Se": -1.32, "F": -0.82}, "charges_of_unlike_sites_e": {"Tb1": 2.26, "Tb2": 2.09}, "mean_basin_volumes_Å3": {"Tb": 14.1, "O": 12.0, "Se": 29.6, "F": 12.5}}, "ground_state": {"method": "r²SCAN", "program": "our DFT code", "energy_above_hull_meV_per_atom": 0, "magnetic_order_without_4f_moments": "none"}, "run_times": {"this_property": ["Our DFT code, r²SCAN single point with Bader charges (36 atoms, 90 k-points): 27 s on 16 vCPUs (AMD EPYC)."]}}